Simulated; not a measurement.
{"formula": "Sr2Pt3AgBi4", "space_group": "P-4m2", "property": "relaxed structure and formation energy", "method": {"name": "r²SCAN+rVV10", "program": "dft"}, "notes": ["A learned potential took the relaxation's first steps, and DFT finished it. No distortion of lower symmetry was looked for, except any that an order of spins or orbitals brings, so the crystal may be unstable against one.", "The hull is built from a list of measured and predicted phases of these elements, in the same method. Most of those were relaxed by a learned potential and then loosely by DFT, which in a few left the potential's cell as it was.", "In our tests the cohesive energies of 22 transition metals missed by 0.4 eV per atom on average, and a compound carries its elements' errors in proportion.", "Without spin–orbit coupling, which lowers free atoms of Tl, Pb, Bi and Po, the cohesive energy is too high.", "The states at the Fermi level are averaged over about 0.1 eV.", "A label such as Pt1 counts that element's sites, in the structure's order.", "The formation energy is relative to fcc Sr (ferromagnetic in r²SCAN+rVV10, unlike the real metal; the moments lower that metal by about 8 meV per Sr atom), fcc Pt, fcc Ag and rhombohedral Bi.", "Our list of phases has no other structure of this formula, so none was compared."], "values": {"formation_energy_eV_per_atom": -0.551, "energy_above_hull_meV_per_atom": 52, "cohesive_energy_eV_per_atom": 4.11, "band_gap_eV": 0.0, "states_at_fermi_level_per_eV_per_atom": 0.33, "unenhanced_sommerfeld_coefficient_mJ_per_K2_per_mol_of_atoms": 0.78, "density_g_per_cm3": 11.0, "volume_Å3_per_atom": 25.72, "magnetic_order": "none", "formation_energy_with_spin_orbit_eV_per_atom": -0.474, "band_gap_with_spin_orbit_eV": 0.0, "states_at_fermi_level_with_spin_orbit_per_eV_per_atom": 0.32, "dimensions_of_bonding": 3, "is_polar": false, "nearest_neighbours_Å": {"Pt–Bi": 2.69, "Ag–Bi": 2.83, "Sr–Pt": 3.59}, "neighbours": {"Sr": "6 Pt (2 at 3.59 and 4 at 3.72 Å), 2 Ag at 3.59 Å and 8 Bi (4 at 3.60 and 4 at 3.77 Å) [1 more Bi at 4.14 Å]", "Pt1": "4 Bi at 2.83 Å, 4 Ag at 3.40 Å and 4 Sr at 3.59 Å", "Pt2": "5 Bi (1 at 2.69 and 4 at 2.78 Å) and 4 Sr at 3.72 Å", "Ag": "4 Bi at 2.83 Å, 4 Pt at 3.40 Å and 4 Sr at 3.59 Å", "Bi1 and Bi2": "4 Pt at 2.78 Å, 4 Bi at 3.40 Å and 4 Sr at 3.77 Å [distorted cuboctahedron]", "Bi3": "3 Pt (1 at 2.69 and 2 at 2.83 Å), 2 Ag at 2.83 Å and 4 Sr at 3.60 Å [1 more Sr at 4.14 Å]"}, "lowest_mixture_of_other_formulas": [{"formula": "SrPtBi", "space_group": "Pnma", "share_of_atoms": 0.6, "formation_energy_eV_per_atom": -0.868, "structure_is_from": "Alexandria"}, {"formula": "PtBi2", "space_group": "Pbca", "share_of_atoms": 0.3, "formation_energy_eV_per_atom": -0.274, "structure_is_from": "the Materials Project"}, {"formula": "Ag", "share_of_atoms": 0.1}], "energy_above_that_mixture_meV_per_atom": 52}, "structure": {"cell": {"a": 4.81, "c": 11.117}, "sites": [["Sr", "2g", 0, 0.5, 0.2392], ["Pt", "1a", 0, 0, 0], ["Pt", "2g", 0, 0.5, 0.625], ["Ag", "1b", 0.5, 0.5, 0], ["Bi", "1c", 0.5, 0.5, 0.5], ["Bi", "1d", 0, 0, 0.5], ["Bi", "2g", 0, 0.5, 0.8666]], "relaxed_in": "r²SCAN+rVV10", "before_relaxation": {"source": "a calculated one from the Alexandria database", "space_group": "P-4m2", "cell": {"a": 4.888, "c": 11.264}, "sites": [["Sr", "2g", 0, 0.5, 0.2368], ["Pt", "1a", 0, 0, 0], ["Pt", "2g", 0, 0.5, 0.6266], ["Ag", "1b", 0.5, 0.5, 0], ["Bi", "1c", 0.5, 0.5, 0.5], ["Bi", "1d", 0, 0, 0.5], ["Bi", "2g", 0, 0.5, 0.8678]]}}, "notes_on_the_results": {"notes": ["The values with spin–orbit coupling rest on a further run, with no atom moved. All the others leave it out. In our tests on four compounds of Pb, formation energies lay 0.12 eV per atom below measured enthalpies on average without the coupling, and 0.03 below with it. The coupling's change in the states at the Fermi level is only rough, above all near a band's edge, since its tetrahedra aren't corrected for the bands' curvature.", "No lower state came from starting with parallel spins."], "on_the_method": {"known_error": "On compounds with a large volume per atom in our tests, it missed measured formation enthalpies by 0.06 eV per atom and volumes by 1.7% on average. Its competing phases and elements may have used any of our builds. Put on one zero, their energies agreed within 0.13 meV per atom in nine of ten, but about one magnetic run in fifty ended in another state."}}, "run_times": {"relaxation_and_ground_state": ["The learned potential PET-MAD, first guess at the structure, which DFT may not use (10 atoms): 13 s on 4 vCPUs (AMD EPYC).", "r²SCAN+rVV10 single point, 5 runs (10 atoms): from 15 s (128 k-points, light settings) to 29 s (384 k-points) on 4 vCPUs (AMD EPYC), summing to 1.7 min.", "r²SCAN+rVV10 relaxation (10 atoms, 144 k-points, 5 steps): 14 s on 16 vCPUs (AMD EPYC).", "r²SCAN+rVV10 single point with band energies (10 atoms, 192 k-points, bands at 101 k-points): 17 s on 16 vCPUs (AMD EPYC).", "r²SCAN+rVV10 single point with density of states (10 atoms, 72 k-points, 576-point k-mesh for the density of states): 13 s on 16 vCPUs (AMD EPYC).", "r²SCAN+rVV10+SOC single point with density of states (10 atoms, 72 k-points, 576-point k-mesh for the density of states): 37 s on 16 vCPUs (AMD EPYC).", "Together these used 29 vCPU-minutes."]}}